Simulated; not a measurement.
{"formula": "Pd7ZnAs2", "space_group": "I4/mmm", "property": "relaxed structure and formation energy", "method": {"name": "r²SCAN", "program": "dft", "known_error": "On compounds other than oxides and halides in our tests, it missed measured formation enthalpies by 0.06 eV per atom and volumes by 1.6% on average. Its competing phases and elements may have used any of our builds. Put on one zero, their energies agreed within 0.13 meV per atom in nine of ten, but about one magnetic run in fifty ended in another state."}, "notes": ["A learned potential took the relaxation's first steps, and DFT finished it. No distortion of lower symmetry was looked for, except any that an order of spins or orbitals brings, so the crystal may be unstable against one.", "The hull is built from a list of measured and predicted phases of these elements, in the same method. Most of those were relaxed by a learned potential and then loosely by DFT, which in a few left the potential's cell as it was.", "In our tests the cohesive energies of 22 transition metals missed by 0.4 eV per atom on average, and a compound carries its elements' errors in proportion.", "The states at the Fermi level are averaged over about 0.1 eV.", "A label such as Pd1 counts that element's sites, in the structure's order.", "The formation energy is relative to fcc Pd (ferromagnetic in r²SCAN, unlike the real metal; the moments lower that metal by about 10 meV per Pd atom), hcp Zn and black As (not its usual form).", "Our list of phases has no other structure of this formula, so none was compared."], "structure": {"cell": {"a": 3.986, "c": 19.913}, "sites": [["Pd", "2a", 0, 0, 0], ["Pd", "4d", 0, 0.5, 0.25], ["Pd", "8g", 0, 0.5, 0.0959], ["Zn", "2b", 0, 0, 0.5], ["As", "4e", 0, 0, 0.169]], "relaxed_in": "r²SCAN", "before_relaxation": {"source": "a calculated one from the Alexandria database", "space_group": "I4/mmm", "cell": {"a": 4.014, "c": 20.185}, "sites": [["Pd", "2a", 0, 0, 0], ["Pd", "4d", 0, 0.5, 0.25], ["Pd", "8g", 0, 0.5, 0.0963], ["Zn", "2b", 0, 0, 0.5], ["As", "4e", 0, 0, 0.1696]]}}, "values": {"formation_energy_eV_per_atom": -0.396, "energy_above_hull_meV_per_atom": 18, "cohesive_energy_eV_per_atom": 3.99, "band_gap_eV": 0.0, "states_at_fermi_level_per_eV_per_atom": 0.35, "unenhanced_sommerfeld_coefficient_mJ_per_K2_per_mol_of_atoms": 0.83, "density_g_per_cm3": 10.08, "volume_Å3_per_atom": 15.82, "magnetic_order": "none", "dimensions_of_bonding": 3, "is_polar": false, "nearest_neighbours_Å": {"Pd–As": 2.47, "Pd–Pd": 2.76, "Pd–Zn": 2.76}, "neighbours": {"Pd1": "8 Pd at 2.76 Å and 4 Zn at 2.82 Å [cuboctahedron]", "Pd2": "4 As at 2.56 Å and 6 Pd (4 at 2.82 and 2 at 3.07 Å) [PdAs₄ tetrahedron, angles 102 to 113°]", "Pd3": "2 As at 2.47 Å (108° apart), 7 Pd (2 at 2.76, 4 at 2.82 and 1 at 3.07 Å) and 2 Zn at 2.76 Å", "Zn": "12 Pd (8 at 2.76 and 4 at 2.82 Å) [cuboctahedron]", "As": "8 Pd (4 at 2.47 and 4 at 2.56 Å) [AsPd₈ cube]"}, "shortest_distances_of_other_pairs_Å": {"Zn–Zn": 3.99}, "lowest_mixture_of_other_formulas": [{"formula": "Pd5As2", "space_group": "P6_3", "share_of_atoms": 0.467, "formation_energy_eV_per_atom": -0.376, "structure_is_by_analogy": true}, {"formula": "Pd5ZnAs", "space_group": "P4/mmm", "share_of_atoms": 0.467, "formation_energy_eV_per_atom": -0.427, "structure_is_by_analogy": true}, {"formula": "PdZn", "space_group": "P4/mmm", "share_of_atoms": 0.067, "formation_energy_eV_per_atom": -0.596, "structure_is_from": "the Materials Project"}], "energy_above_that_mixture_meV_per_atom": 18}, "notes_on_the_results": {"notes": ["Through its 4 As, Pd2 shares edges with 6 Pd, and corners with 16 Pd (Pd–As–Pd 102 to 177°). Through its 2 As, Pd3 shares an edge with 1 Pd, and corners with 12 Pd (Pd–As–Pd 70 to 177°). That count leaves out Zn.", "The relaxed crystal is itself among the listed phases, one from Alexandria.", "No lower state came from starting with parallel spins."]}, "run_times": {"relaxation_and_ground_state": ["The learned potential PET-MAD, first guess at the structure, which DFT may not use (10 atoms): 8 s on 4 vCPUs (AMD EPYC).", "r²SCAN single point, 5 runs (10 atoms): from 7 s (243 k-points, light settings) to 18 s (675 k-points) on 4 vCPUs (AMD EPYC), summing to 70 s.", "r²SCAN relaxation, 2 runs (10 atoms): 8 s (256 k-points, 3 steps) and 12 s (675 k-points, 4 steps) on 16 vCPUs (AMD EPYC).", "r²SCAN single point with band energies (10 atoms, 288 k-points, bands at 157 k-points): 12 s on 16 vCPUs (AMD EPYC).", "Together these used 14 vCPU-minutes."]}}